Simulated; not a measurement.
{"formula": "Sr2CaWO6", "space_group": "I4/m", "property": "Seebeck coefficient against doping and temperature", "of": {"carriers": "electrons"}, "method": {"name": "Boltzmann equation at a constant relaxation time, on HSE06's bands with spin–orbit coupling, as our own script fitted them to its levels and r²SCAN's", "program": "The DFT code and BoltzTraP2 26.3.1", "known_error": "In our only tests with gaps over 1 eV in r²SCAN, on three oxides and TiCoSb, whose gaps reach 2.2 eV, it fell short of all 14 measured coefficients, typically by a third."}, "notes": ["BoltzTraP2 interpolated the bands from 236 k-points that symmetry leaves distinct, and misses further points near the edges by about 2 meV.", "Each mass is that of one parabolic band with as many electrons and the same conductivity or Seebeck coefficient.", "The values without an axis are for grains of all orientations side by side.", "While one sign of carrier conducts, the coefficient depends on how the relaxation time changes with energy, and not on its length. The second set of values has scattering in proportion to the density of states, which in doped crystals missed measurements by more, nearly always falling short, and sometimes had the wrong sign.", "Doping only moves the Fermi level in the static crystal's bands, which is crude at 10²¹ per cm³. Phonon drag and polarons are left out, and whether the crystal can be so doped or so heated isn't calculated.", "The remaining notes are on the crystal's structure and ground state.", "A real form can lie above another if it is made at high pressure or temperature. DFT can also misrank two forms, as r²SCAN puts rutile above anatase, and hcp Co above bcc.", "In a wide-gap oxide of Ti, V, Nb, Ta, Mo or W, the gap in r²SCAN is typically 0 to 15% below the measured edge of absorption, by our tests."], "caution": "Some of these results are doubtful; see the notes after them.", "values": {"net_doping_per_cm3": [1e+18, 1e+19, 1e+20, 1e+21], "seebeck_coefficient_microvolt_per_K": {"300 K": [-595, -398, -210, -78], "600 K": [-700, -502, -307, -137], "900 K": [-755, -557, -360, -174]}, "seebeck_coefficient_with_scattering_by_density_of_states_microvolt_per_K": {"300 K": [-533, -336, -152, -26], "600 K": [-626, -428, -235, -73], "900 K": [-684, -486, -290, -112]}, "seebeck_coefficient_by_axis_microvolt_per_K": {"a": {"300 K": [-594, -397, -209, -77], "600 K": [-701, -503, -309, -142], "900 K": [-761, -563, -366, -182]}, "c": {"300 K": [-596, -399, -211, -79], "600 K": [-699, -501, -306, -132], "900 K": [-749, -551, -354, -165]}}, "conductivity_over_relaxation_time_1e18_per_ohm_m_s": {"300 K": [0.027, 0.27, 2.6, 22], "600 K": [0.023, 0.23, 2.3, 20], "900 K": [0.02, 0.2, 2.0, 18]}, "conductivity_over_relaxation_time_by_axis_1e18_per_ohm_m_s": {"a": {"300 K": [0.02, 0.2, 1.9, 16], "600 K": [0.017, 0.17, 1.7, 15], "900 K": [0.015, 0.15, 1.5, 13]}, "c": {"300 K": [0.041, 0.41, 4.0, 35], "600 K": [0.036, 0.36, 3.5, 31], "900 K": [0.03, 0.3, 3.0, 26]}}, "fermi_level_above_the_conduction_band_bottom_eV": {"300 K": [-0.11, -0.05, 0.02, 0.14], "600 K": [-0.29, -0.17, -0.04, 0.12], "900 K": [-0.49, -0.31, -0.13, 0.08]}, "conductivity_mass_in_electron_masses": {"300 K": [1.1, 1.1, 1.1, 1.3], "600 K": [1.2, 1.2, 1.2, 1.4], "900 K": [1.4, 1.4, 1.4, 1.6]}, "seebeck_mass_in_electron_masses": {"300 K": [2.2, 2.2, 2.3, 2.7], "600 K": [2.5, 2.5, 2.5, 2.7], "900 K": [2.5, 2.5, 2.5, 2.5]}, "highest_power_factor_over_relaxation_time_1e10_W_per_m_K2_s": {"300 K": 14, "600 K": 38, "900 K": 53}, "doping_at_that_power_factor_per_cm3": {"300 K": 5e+20, "600 K": 9e+20, "900 K": 1e+21}, "seebeck_coefficient_at_that_power_factor_microvolt_per_K": {"300 K": -104, "600 K": -144, "900 K": -174}, "gap_of_these_bands_eV": 4.54}, "structure": {"cell": {"a": 5.754, "c": 8.355}, "sites": [["Sr", "4d", 0, 0.5, 0.25], ["Ca", "2a", 0, 0, 0], ["W", "2b", 0, 0, 0.5], ["O", "4e", 0, 0, 0.2694], ["O", "8h", 0.2091, 0.3366, 0]], "relaxed_in": "r²SCAN", "starting_structure": "a calculated one from the Materials Project"}, "ground_state": {"method": "r²SCAN", "program": "dft", "energy_above_hull_meV_per_atom": 17, "magnetic_order": "none"}, "notes_on_the_results": {"notes": ["The bands are r²SCAN's, corrected by a fit to HSE06's own levels at 54 k-points. Near the edges the fit misses a point that is left out of it by about 4 meV, on average.", "The bands have a gap of 4.54 eV, against a gap of 3.48 eV in r²SCAN with spin–orbit coupling.", "Within 0.3 eV of their bottom, the conduction bands have minima at the zone-boundary point k = (0.5, 0.5, 0) (2 valleys), at Γ (one valley, 0.14 eV higher), at the zone-boundary point k = (0, 0, 1) (one valley, 0.18 eV higher) and at Γ (one valley, 0.23 eV higher). Here k is in the reciprocal axes of the conventional cell. Valleys with a barrier of under 15 meV between them count as one.", "The highest power factor is sought among the dopings of 10¹⁷ to 10²¹ per cm³ that give the coefficient the carriers' own sign, and leave the Fermi level within 0.5 eV of the gap. At 900 K it is still rising at one of those limits.", "The remaining notes are on the crystal's structure and ground state.", "The crystal lies 17 meV per atom above another structure of this formula, a measured one (COD 2104688) in space group P2_1/c."]}, "run_times": {"this_property": ["r²SCAN+SOC single point with band energies, 6 runs (10 atoms, 4×4×4 k-mesh): from 7 s (bands at 15 k-points) to 20 s (bands at 99 k-points) on 16 vCPUs (AMD EPYC), summing to 71 s.", "r²SCAN+SOC single point with band energies (10 atoms, 4×4×4 k-mesh, bands at 6 k-points): 14 s on 4 vCPUs (AMD EPYC).", "Gaussian-process model of a hybrid's correction to the bands, 3 runs: 1 to 2 s each on 4 vCPUs (AMD EPYC), summing to 5 s.", "HSE06+SOC single point with band energies, 2 runs (10 atoms, 3×3×3 k-mesh, light settings): 35 s (bands at 20 k-points) and 53 s (bands at 28 k-points) on 16 vCPUs (AMD EPYC).", "BoltzTraP2, band interpolation and Boltzmann transport (10 atoms, 12 bands, 236 irreducible k-points): 8 s on 4 vCPUs (AMD EPYC).", "BoltzTraP2, band interpolation and search for valleys (10 atoms, 12 bands, 236 irreducible k-points): 4 s on 4 vCPUs (AMD EPYC).", "Together these used 44 vCPU-minutes."]}}